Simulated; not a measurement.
{"formula": "Y5Ir3", "space_group": "P4/ncc", "property": "surface energy and work function", "of": {"face": "(1 1 0)", "terminations": ["half a plane of Y, with Ir at 0.79 Å beneath it as cut", "half a plane of Y, with Y2Ir2 at 1.57 Å beneath it as cut"]}, "method": {"name": "r²SCAN on a slab", "program": "dft", "known_error": "In our r²SCAN tests, work functions were 0.2 eV too low on average and up to 0.7 (37 faces of 16 crystals), and five elements' mean surface energies within 21% of measurement; compounds' are untested."}, "notes": ["The surface stress is rough: in our test on one face of a metal, it went from 0.8 to 1.9 N/m with the mesh and the thickness.", "The cut leaves half of one plane on each side, and a face that ends in a whole plane can have very different values.", "The cut breaks 18.3 Y–Ir (2.85 to 3.16 Å) and 12.2 Y–Y (3.40 to 3.58 Å) bonds per nm², for the two new faces together.", "The slab's two sides differ, so its energy and stress are their means, and any pair of numbers is in the order of the terminations.", "The slab is bare and stoichiometric. A learned potential (PET-OMat) chose its cut and starting positions, from which r²SCAN relaxed it, with its middle held. A reconstruction may have been missed, and no other thickness was tried.", "The values leave out spin–orbit coupling."], "caution": "The crystal's structure or ground state is in some doubt; see the notes after the results.", "structure": {"origin_choice": 2, "cell": {"a": 10.877, "c": 6.393}, "sites": [["Y", "4b", 0.75, 0.25, 0], ["Y", "16g", 0.0421, 0.1613, 0.1141], ["Ir", "4c", 0.25, 0.25, 0.3665], ["Ir", "8f", 0.0968, 0.9032, 0.25]], "relaxed_in": "r²SCAN", "starting_structure": "a calculated one from the Materials Project", "slab": {"atoms": 64, "thickness_A": 15.4, "surface_cell": {"a": 6.39, "b": 15.38, "gamma": 90.0}}}, "values": {"mean_surface_energy_J_per_m2": 1.36, "work_function_eV": [3.04, 3.06], "mean_tensile_surface_stress_averaged_over_directions_N_per_m": 0.6, "outer_atoms_move_out_from_slab_middle_A": [{"Y": -0.12}, {"Y": -0.23}]}, "ground_state": {"method": "r²SCAN", "program": "dft", "energy_above_hull_meV_per_atom": 0, "magnetic_order": "none"}, "notes_on_the_results": {"notes": ["Another cut of this face gives 1.29 J/m², as the mean of its two sides.", "The remaining notes are on the crystal's structure and ground state.", "Learned potentials relaxed some other structures of this formula and put them higher, and DFT didn't calculate them, so one may still be lower."]}, "run_times": {"this_property": ["The learned potential PET-OMat, first guess at the structure, which DFT may not use (32 atoms): 14 s on 4 vCPUs (AMD EPYC).", "The learned potential PET-OMat, screening and relaxations of candidate slabs, 5 runs: from 55 s (at most 112 atoms, 1 face) to 5.4 min (at most 112 atoms, 9 faces) on 16 vCPUs (AMD EPYC), summing to 12 min.", "r²SCAN relaxation in a fixed cell, 5 runs (cell with vacuum): from 39 s (32 atoms, 24 k-points, 5 steps) to 4.2 min (64 atoms, 18 k-points, 5 steps) on 16 vCPUs (AMD EPYC), summing to 11 min.", "r²SCAN single point, 8 runs: from 26 s (32 atoms, 45 k-points, cell with vacuum) to 3.0 min (64 atoms, 36 k-points, cell with vacuum) on 16 vCPUs (AMD EPYC), summing to 11 min.", "Together these used 9.2 vCPU-hours.", "These runs were for 5 cuts of its faces together."]}}